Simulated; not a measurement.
{"formula": "KLaP4O12", "space_group": "P2_1", "property": "lattice thermal conductivity", "of": {"temperature_K": 300}, "method": {"name": "the phonons' Boltzmann equation with three-phonon, four-phonon and isotope scattering, and wave-like tunnelling between branches, on forces from r²SCAN", "program": "The DFT code, and phono3py 4.13, with our own scripts for the force constants, the four-phonon rates and the isotopes' scattering", "known_error": "In our test of r²SCAN near 300 K on 44 crystals that are bonded in three dimensions, it lay typically 13% above single crystals' measured values and 50% above polycrystals', and one in ten was off by a factor of 2. Our first tests had four-phonon rates from the quartic constants alone. With this record's method, on r²SCAN's or r²SCAN+rVV10's forces from the DFT code, 68 crystals' conductivities near 300 K lay a median of 12% above their measured values, and missed them by a factor of 1.3 on average. Most of those have no molecular ion."}, "notes": ["The crystal is taken as perfectly ordered, and any mixing of its elements on one kind of site, as in a solid solution, would usually lower the conductivity, and greatly if their masses differ widely.", "The conductivity is a mean over directions, for the perfect lattice as it is at 0 K, whether or not that survives to this temperature.", "The force constants were fitted to the forces in 142 randomly displaced supercells, with Born charges found by perturbation theory with r²SCAN.", "The strongest bonds set the cubic forces' share, which says little of a loosely held atom.", "The carriers' medians are weighted by the heat that each mode carries, and that of the free path needn't be the product of the other two. These medians follow whichever modes still carry the heat, so more scattering can raise them.", "Branches are counted from the lowest at each wavevector.", "The phonons' mesh has 125 wavevectors, and a listed mode's share of the heat is that of all its equivalent wavevectors together. The modes nearest Γ also stand for the longer waves that the mesh misses, so their shares, and those of the lowest frequencies, depend on the mesh.", "Tunnelling between branches is in the conductivity, and is left out of the shares of the heat and of the medians.", "An element's sites are numbered in the order in which the structure lists them.", "Wavevectors q are in the reciprocal axes of the conventional cell.", "The remaining notes are on the crystal's structure and ground state.", "The gap in r²SCAN is typically 20 to 30% too narrow, by our tests."], "values": {"conductivity_W_per_m_K": 1.1, "conductivity_by_axis_W_per_m_K": {"a": 1.4, "b": 0.87, "c": 0.96}, "principal_conductivities_W_per_m_K": [0.87, 0.94, 1.4], "isotopically_pure_conductivity_W_per_m_K": 1.1, "conductivity_in_100_nm_grains_W_per_m_K": 0.95, "conductivity_by_axis_within_one_100_nm_grain_W_per_m_K": {"a": 1.3, "b": 0.74, "c": 0.85}, "frequency_below_which_heat_is_carried_in_100_nm_grains_cm-1": {"50%": 44, "90%": 492}, "percent_of_heat_by_the_lowest_three_branches_in_100_nm_grains": 60, "lattice_thermal_diffusivity_mm2_per_s": 0.56, "isochoric_heat_capacity_MJ_per_m3_K": 1.9, "heat_carriers": {"median_free_path_nm": null, "median_speed_km_per_s": 2.5, "median_lifetime_ps": null, "percent_of_heat_capacity_that_carries_half_the_heat": null}, "frequency_below_which_heat_is_carried_cm-1": {"50%": 42, "90%": 437}, "percent_of_heat_by_frequency_cm-1": {"0 to 100": 74, "100 to 200": 9, "200 to 300": 3, "300 to 400": 4, "400 to 500": 3, "500 to 600": 2, "600 to 700": 0, "700 to 800": 0, "800 to 900": 0, "900 to 1000": 3, "over 1000": 2}, "percent_of_heat_by_branch": {"1": 25, "2": 25, "3": 17, "4": 1, "5": 1, "6": 1, "7 to 108": 31}, "modes_that_carry_the_most_heat": [{"branch": 3, "at": "q = (0, 0, 1/5)", "equivalent_wavevectors": 2, "frequency_cm-1": 42, "speed_km_per_s": 4.6, "lifetime_ps": null, "percent_of_heat": null}, {"branch": 1, "at": "q = (0, 1/5, 0)", "equivalent_wavevectors": 2, "frequency_cm-1": 22, "speed_km_per_s": 2.6, "lifetime_ps": null, "percent_of_heat": null}, {"branch": 3, "at": "q = (1/5, 0, 0)", "equivalent_wavevectors": 2, "frequency_cm-1": 43, "speed_km_per_s": 4.3, "lifetime_ps": null, "percent_of_heat": null}, {"branch": 2, "at": "q = (0, 1/5, 0)", "equivalent_wavevectors": 2, "frequency_cm-1": 26, "speed_km_per_s": 3.1, "lifetime_ps": null, "percent_of_heat": null}, {"branch": 1, "at": "q = (1/5, 0, 0)", "equivalent_wavevectors": 2, "frequency_cm-1": 30, "speed_km_per_s": 3.0, "lifetime_ps": null, "percent_of_heat": null}, {"branch": 2, "at": "q = (0, 0, 1/5)", "equivalent_wavevectors": 2, "frequency_cm-1": 30, "speed_km_per_s": 3.4, "lifetime_ps": null, "percent_of_heat": null}, {"branch": 3, "at": "q = (0, 1/5, 0)", "equivalent_wavevectors": 2, "frequency_cm-1": 38, "speed_km_per_s": 4.2, "lifetime_ps": null, "percent_of_heat": null}, {"branch": 2, "at": "q = (0, 1/5, 1/5)", "equivalent_wavevectors": 4, "frequency_cm-1": 39, "speed_km_per_s": 3.0, "lifetime_ps": null, "percent_of_heat": null}], "heat_capacity_weighted_anharmonic_linewidth_percent_of_frequency": 3.0, "cubic_forces_at_classical_thermal_displacements_percent_of_harmonic": 13, "four_phonon_percent_of_heat_carrying_phonons_scattering": 11, "tunnelling_percent_of_conductivity": 33}, "structure": {"cell": {"a": 7.335, "b": 8.585, "c": 8.104, "beta": 92.06}, "sites": [["K", "2a", 0.2298, 0.0104, 0.2798], ["La", "2a", 0.2661, 0.693, 0.758], ["P", "2a", 0.0674, 0.0705, 0.899], ["P", "2a", 0.1236, 0.4397, 0.3954], ["P", "2a", 0.3969, 0.2686, 0.8922], ["P", "2a", 0.4979, 0.0457, 0.6195], ["O", "2a", 0.0413, 0.2869, 0.3491], ["O", "2a", 0.0468, 0.5727, 0.2724], ["O", "2a", 0.0582, 0.6045, 0.9649], ["O", "2a", 0.1091, 0.4982, 0.5672], ["O", "2a", 0.1855, 0.9311, 0.9248], ["O", "2a", 0.1873, 0.2224, 0.8641], ["O", "2a", 0.3326, 0.4323, 0.3467], ["O", "2a", 0.3299, 0.9481, 0.6113], ["O", "2a", 0.4186, 0.4266, 0.8206], ["O", "2a", 0.4556, 0.2387, 0.0676], ["O", "2a", 0.4708, 0.6475, 0.5258], ["O", "2a", 0.491, 0.6456, 0.2144]], "relaxed_in": "r²SCAN", "starting_structure": "a calculated one from the Materials Project"}, "ground_state": {"method": "r²SCAN", "program": "dft", "energy_above_hull_meV_per_atom": 0, "magnetic_order": "none"}, "notes_on_the_results": {"notes": ["The isotopes' scattering is by Tamura's formula, with each atom's density of modes from our own sum over 9,259 wavevectors, in place of phono3py's widths.", "The four-phonon rates are our own sum of the golden rule. Beside the quartic constants, their amplitude has the cubic ones in second order, which cancel much of the quartic term where stiff bonds swing.", "Resonances, which the three-phonon rates already count, are subtracted from the four-phonon ones, and a rate that then falls below zero is set to zero.", "The direction of the lowest principal value lies along b.", "The mean conductivity may not be converged, since in the relaxation-time approximation it changes by 14% between a coarser mesh of phonons and this one.", "The values along b and c are rough, since in the relaxation-time approximation they change by up to 25% between a coarser mesh of phonons and this one.", "In a piezoelectric crystal single modes' lifetimes are sensitive to the dynamical quadrupoles, which are left out. So the listed modes have no lifetimes or shares of the heat, and only the speed is given for the carriers.", "The conductivity would be 9% higher without four-phonon scattering, and unchanged in the relaxation-time approximation.", "Our own correction for the longest sound waves, which phono3py's mesh samples poorly, gives 14% of the conductivity.", "The grains' walls are taken to scatter every phonon. The conductivity in grains includes 0.35 W/(m K) of tunnelling, which was calculated again with the walls' scattering added to the modes' widths. The values by axis within one grain include tunnelling.", "Tunnelling isn't calculated again for the mean values without four-phonon scattering and with one isotope of each element, but is held at 0.35 W/(m K).", "By the fitted force constants, the lowest optical mode at Γ is 63 cm⁻¹, with 50% of its kinetic energy on O (14% on O3 and 11% on O2), 24% on P (10% on P1), 14% on K and 11% on La; and the lowest mode of the waves that double the cell, at q = (0, 0, 1/2), is 44 cm⁻¹, with 49% of its kinetic energy on O, 20% on La, 18% on P and 12% on K. A mode can be low because its atoms are heavy, so these shares needn't show which atom is held most loosely.", "A separate calculation of its harmonic spectrum, by frozen waves, found no imaginary mode at its own wavevectors."]}, "run_times": {"this_property": ["Drawing of randomly displaced supercells: 6 s on 4 vCPUs (AMD EPYC).", "r²SCAN single point, 146 runs: from 8 s (180 atoms, 1 k-point) to 88 s (180 atoms, 4 k-points) on 16 vCPUs, summing to 66 min.", "r²SCAN DFPT permittivity and Born charges with their ground state (36 atoms, 3×3×3 k-mesh, further k-points of its own for the field's response): 50 s on 16 vCPUs (Intel Xeon).", "phono3py and our own script, phonon Boltzmann transport with three-phonon scattering and randomly sampled four-phonon processes, after a fit of force constants to given forces (36 atoms, 125 three-phonon q-points): 29 min on 60 vCPUs (AMD EPYC).", "Together these used 47 vCPU-hours."]}}